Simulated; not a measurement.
{"formula": "C5H11F4N2P", "space_group": "P-1", "property": "refractive index and optical absorption", "method": {"name": "r²SCAN+rVV10 by independent particles, moved to HSE06's gap, without excitons, local fields, phonons or spin–orbit coupling", "program": "dft", "known_error": "In our tests on three crystals of molecules or rare-gas atoms the refractive index was 6 to 9% too high, partly because their relaxed cells are denser than the measured ones."}, "notes": ["The onsets rest on HSE06's gap, which is too narrow in such crystals, and leave out excitons, which lower a real edge and so take back much of that error, or reverse it. In our two tests, that gap lay 0.3 and 0.4 eV above the measured edge of absorption.", "Coordinates of k are in the reciprocal axes of the conventional cell.", "The remaining notes are on the crystal's structure and ground state.", "In a crystal of molecules, the gap in r²SCAN+rVV10 was typically 35 to 45% narrower than by G₀W₀ in our tests."], "values": {"refractive_index_at_long_wavelengths": 1.59, "electronic_permittivity": 2.52, "refractive_index_at_589_nm": 1.61, "refractive_index_at_589_nm_by_polarisation": {"at 23° from c": 1.52, "at 46° from b": 1.59, "at 35° from a": 1.71}, "birefringence_at_long_wavelengths": 0.167, "birefringence_at_589_nm": 0.189, "abbe_number": 46, "onset_of_direct_absorption_at_1_per_μm_eV": 5.01, "onset_above_band_gap_eV": 0.0, "onset_of_direct_absorption_at_10_per_μm_eV": 5.15, "direct_absorption_at_589_nm_per_μm": 0, "efficiency_of_an_ideal_solar_cell_0.5_μm_thick_by_direct_absorption_percent": 0.0}, "structure": {"cell": {"a": 7.147, "b": 7.329, "c": 8.393, "alpha": 75.88, "beta": 77.75, "gamma": 62.92}, "sites": [["C", "2i", 0.0632, 0.4501, 0.2526], ["C", "2i", 0.1027, 0.2019, 0.722], ["C", "2i", 0.2283, 0.659, 0.612], ["C", "2i", 0.2633, 0.6695, 0.1307], ["C", "2i", 0.2537, 0.3025, 0.6441], ["H", "2i", 0.0629, 0.1421, 0.6332], ["H", "2i", 0.1158, 0.8201, 0.607], ["H", "2i", 0.161, 0.0775, 0.8262], ["H", "2i", 0.2264, 0.7573, 0.0074], ["H", "2i", 0.2863, 0.7654, 0.1989], ["H", "2i", 0.3158, 0.6365, 0.4894], ["H", "2i", 0.3111, 0.2864, 0.5148], ["H", "2i", 0.3395, 0.6204, 0.6996], ["H", "2i", 0.4061, 0.5281, 0.1208], ["H", "2i", 0.3898, 0.2433, 0.7123], ["H", "2i", 0.4069, 0.0154, 0.1199], ["P", "2i", 0.262, 0.1984, 0.1774], ["N", "2i", 0.0875, 0.6248, 0.2186], ["N", "2i", 0.123, 0.5224, 0.6589], ["F", "2i", 0.0655, 0.1818, 0.1191], ["F", "2i", 0.2264, 0.0656, 0.3621], ["F", "2i", 0.2929, 0.3375, -0.0039], ["F", "2i", 0.454, 0.2193, 0.2409]], "relaxed_in": "r²SCAN+rVV10", "starting_structure": "a measured one from the Crystallography Open Database"}, "ground_state": {"method": "r²SCAN+rVV10", "program": "dft", "energy_above_hull_meV_per_atom": 162, "magnetic_order": "none"}, "notes_on_the_results": {"notes": ["Every transition is moved up by 1.04 eV, which makes the least direct gap 5.01 eV, as in HSE06. That is also its band gap.", "The transition across r²SCAN+rVV10's least direct gap, at the zone-boundary point k = (0.5, 0, 0), is allowed: its Kane energy 2|p|²/m is 1.36 eV, as a mean over polarisations.", "Some polarisation reaches 1 per μm at 5.01 eV, and each has done so by 7.06 eV. But they don't all reach it at once until 7.26 eV.", "Up to 12 eV, the mean ε₂, smoothed by 0.1 eV, has peaks of 2.3 at 5.6 eV and 1.1 at 8.4 eV.", "The remaining notes are on the crystal's structure and ground state.", "Its volume ends 8% smaller than in the measured structure from which it began. The calculation leaves out thermal and zero-point expansion."]}, "run_times": {"this_property": ["HSE06 single point with band energies (46 atoms, 18 k-points, bands at 7 k-points): 23 s on 16 vCPUs (AMD EPYC).", "r²SCAN+rVV10 single point with independent-particle optics (46 atoms, 48 k-points, 174 bands, k·p interpolation between the k-points): 31 s on 16 vCPUs (AMD EPYC).", "r²SCAN+rVV10 single point with independent-particle optics (46 atoms, 48 k-points, 1 k-point for the optics, 66 empty bands): 27 s on 16 vCPUs (AMD EPYC).", "Together these used 22 vCPU-minutes."]}}